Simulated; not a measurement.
{"series": "Loss of an alkene from X in BCl2X, in the gas", "what_changes": "the ligand X", "about": "These values are gathered from the members' own records, and the series may have further members that aren't given here. A pair of members is compared in the methods that have both. The methods disagree on it if two put it in opposite orders, each by more than any stated margin, and it's otherwise too close to tell if one is within that margin. Signs are counted likewise. A percentage is null where the mean size is within the margin. Agreement between methods doesn't show that they're right.", "quantities": [{"quantity": "the reaction's enthalpy at 298 K, in kJ/mol", "methods_and_checks": ["Single points, in Gaussian bases, on PBE0-D3(BJ) structures, with shared vibrational and spin–orbit terms. CCSD(T) is in a triple-zeta basis, with MP2's correction to quadruple zeta. A member may never have been made. The check that follows covers only the members that are marked as within it. On 16 measured enthalpies of reductive elimination (of H2, CH4, SiH4 or a halogen, mostly from groups 13 and 14), ωB97M-V is off by a mean of 11 kJ/mol (3.7%), and passes the marks that were set beforehand."], "members": [{"member": "BCl2(NHEt) (X = NHEt, ethylamido)", "ωB97M-V": 74.6, "PBE0-D3(BJ)": 89.3, "r²SCAN-D4": 79.2, "ωB97M(2)": 77.5, "CCSD(T)": 72.5}, {"member": "BCl2(NHiPr) (X = NHiPr, isopropylamido)", "ωB97M-V": 74.8, "PBE0-D3(BJ)": 85.6, "r²SCAN-D4": 76.5, "ωB97M(2)": 78.5, "CCSD(T)": 74.8}, {"member": "BCl2(NHtBu) (X = NHtBu, tert-butylamido)", "ωB97M-V": 63.6, "PBE0-D3(BJ)": 68.9, "r²SCAN-D4": 61.0, "ωB97M(2)": 67.1, "CCSD(T)": 64.6}, {"member": "BCl2(NEtMe) (X = NEtMe, ethylmethylamido)", "ωB97M-V": 78.8, "PBE0-D3(BJ)": 91.3, "r²SCAN-D4": 82.5, "ωB97M(2)": 82.3, "CCSD(T)": 77.8}, {"member": "BCl2(NEt2) (X = NEt2, diethylamido)", "ωB97M-V": 78.9, "PBE0-D3(BJ)": 90.3, "r²SCAN-D4": 81.7, "ωB97M(2)": 82.2, "CCSD(T)": 77.7}, {"member": "BCl2(NiPr2) (X = NiPr2, diisopropylamido)", "ωB97M-V": 56.3, "PBE0-D3(BJ)": 63.0, "r²SCAN-D4": 54.2, "ωB97M(2)": 59.3, "CCSD(T)": 56.9}, {"member": "BCl2(OEt) (X = OEt, ethoxo)", "ωB97M-V": 63.6, "PBE0-D3(BJ)": 75.0, "r²SCAN-D4": 68.9, "ωB97M(2)": 65.6, "CCSD(T)": 59.5}, {"member": "BCl2(OiPr) (X = OiPr, isopropoxo)", "ωB97M-V": 69.6, "PBE0-D3(BJ)": 76.6, "r²SCAN-D4": 72.4, "ωB97M(2)": 72.2, "CCSD(T)": 67.0}, {"member": "BCl2(OtBu) (X = OtBu, tert-butoxo)", "ωB97M-V": 61.4, "PBE0-D3(BJ)": 63.9, "r²SCAN-D4": 61.1, "ωB97M(2)": 63.2, "CCSD(T)": 59.1}, {"member": "BCl2(StBu) (X = StBu, tert-butanethiolato)", "ωB97M-V": 75.9, "PBE0-D3(BJ)": 85.0, "r²SCAN-D4": 77.5, "ωB97M(2)": 80.3, "CCSD(T)": 77.3}], "agreement": {"margin": 4.0, "all methods": {"on_each_member's_sign": {"agree": 10, "disagree": 0}, "on_each_pair's_order": {"agree": 28, "disagree": 2, "too_close_to_tell": 15}}, "PBE0-D3(BJ) against ωB97M-V": {"on_each_member's_sign": {"agree": 10, "disagree": 0}, "on_each_pair's_order": {"agree": 31, "disagree": 0, "too_close_to_tell": 14}, "mean_difference": 9.14, "mean_absolute_difference_as_percent_of_the_mean_size": 13.1, "mean_absolute_difference_in_changes_between_members_as_percent_of_their_mean_size": 46.7}, "r²SCAN-D4 against ωB97M-V": {"on_each_member's_sign": {"agree": 10, "disagree": 0}, "on_each_pair's_order": {"agree": 32, "disagree": 0, "too_close_to_tell": 13}, "mean_difference": 1.75, "mean_absolute_difference_as_percent_of_the_mean_size": 3.9, "mean_absolute_difference_in_changes_between_members_as_percent_of_their_mean_size": 33.6}, "ωB97M(2) against ωB97M-V": {"on_each_member's_sign": {"agree": 10, "disagree": 0}, "on_each_pair's_order": {"agree": 33, "disagree": 0, "too_close_to_tell": 12}, "mean_difference": 3.07, "mean_absolute_difference_as_percent_of_the_mean_size": 4.4, "mean_absolute_difference_in_changes_between_members_as_percent_of_their_mean_size": 9.9}, "CCSD(T) against ωB97M-V": {"on_each_member's_sign": {"agree": 10, "disagree": 0}, "on_each_pair's_order": {"agree": 31, "disagree": 0, "too_close_to_tell": 14}, "mean_difference": -1.03, "mean_absolute_difference_as_percent_of_the_mean_size": 2.3, "mean_absolute_difference_in_changes_between_members_as_percent_of_their_mean_size": 22.5}}}, {"quantity": "the saddle point's enthalpy over the separate reactants at 298 K, in kJ/mol", "methods_and_checks": ["Single points, in Gaussian bases, on PBE0-D3(BJ) structures, with shared vibrational and spin–orbit terms. CCSD(T) is in a triple-zeta basis, with MP2's correction to quadruple zeta. A member may never have been made. The check that follows covers only the members that are marked as within it. A check on 9 measured activation energies (of β-hydride elimination from alkyls of B, Al and Ga, and of the decay of SiH4, Si2H6 and GeH4) missed its marks, as only 5 gave a saddle in PBE0. With ωB97M-V added for such saddles, 9 of the same cases give one, and ωB97M-V is off by a mean of 10 kJ/mol (6.3%), and most on Si2H6, whose saddle lies under its products. Its changes between like molecules are 83% off, and too few are clear for a verdict."], "members": [{"member": "BCl2(NHEt) (X = NHEt, ethylamido)", "ωB97M-V": 343.3, "PBE0-D3(BJ)": 338.5, "r²SCAN-D4": 321.7, "ωB97M(2)": 348.7, "CCSD(T)": 348.9}, {"member": "BCl2(NHiPr) (X = NHiPr, isopropylamido)", "ωB97M-V": 322.9, "PBE0-D3(BJ)": 317.9, "r²SCAN-D4": 300.5, "ωB97M(2)": 329.7, "CCSD(T)": 331.9}, {"member": "BCl2(NHtBu) (X = NHtBu, tert-butylamido)", "ωB97M-V": 294.7, "PBE0-D3(BJ)": 288.3, "r²SCAN-D4": 269.6, "ωB97M(2)": 303.3, "CCSD(T)": 307.8}, {"member": "BCl2(NEtMe) (X = NEtMe, ethylmethylamido)", "ωB97M-V": 343.8, "PBE0-D3(BJ)": 336.0, "r²SCAN-D4": 318.2, "ωB97M(2)": 348.6, "CCSD(T)": 349.0}, {"member": "BCl2(NEt2) (X = NEt2, diethylamido)", "ωB97M-V": 343.4, "PBE0-D3(BJ)": 335.0, "r²SCAN-D4": 317.3, "ωB97M(2)": 347.6, "CCSD(T)": 347.7}, {"member": "BCl2(NiPr2) (X = NiPr2, diisopropylamido)", "ωB97M-V": 311.4, "PBE0-D3(BJ)": 302.2, "r²SCAN-D4": 283.5, "ωB97M(2)": 316.8, "CCSD(T)": 319.3}, {"member": "BCl2(OEt) (X = OEt, ethoxo)", "ωB97M-V": 249.6, "PBE0-D3(BJ)": 246.3, "r²SCAN-D4": 230.6, "ωB97M(2)": 253.0, "CCSD(T)": 256.1}, {"member": "BCl2(OiPr) (X = OiPr, isopropoxo)", "ωB97M-V": 226.7, "PBE0-D3(BJ)": 221.4, "r²SCAN-D4": 205.4, "ωB97M(2)": 232.1, "CCSD(T)": 237.0}, {"member": "BCl2(OtBu) (X = OtBu, tert-butoxo)", "ωB97M-V": 193.0, "PBE0-D3(BJ)": 186.5, "r²SCAN-D4": 170.3, "ωB97M(2)": 199.2, "CCSD(T)": 205.9}, {"member": "BCl2(StBu) (X = StBu, tert-butanethiolato)", "ωB97M-V": 213.6, "PBE0-D3(BJ)": 202.0, "r²SCAN-D4": 182.5, "ωB97M(2)": 223.4, "CCSD(T)": 226.2}], "agreement": {"margin": 4.0, "all methods": {"on_each_member's_sign": {"agree": 10, "disagree": 0}, "on_each_pair's_order": {"agree": 42, "disagree": 0, "too_close_to_tell": 3}}, "PBE0-D3(BJ) against ωB97M-V": {"on_each_member's_sign": {"agree": 10, "disagree": 0}, "on_each_pair's_order": {"agree": 42, "disagree": 0, "too_close_to_tell": 3}, "mean_difference": -6.83, "mean_absolute_difference_as_percent_of_the_mean_size": 2.4, "mean_absolute_difference_in_changes_between_members_as_percent_of_their_mean_size": 4.2}, "r²SCAN-D4 against ωB97M-V": {"on_each_member's_sign": {"agree": 10, "disagree": 0}, "on_each_pair's_order": {"agree": 42, "disagree": 0, "too_close_to_tell": 3}, "mean_difference": -24.3, "mean_absolute_difference_as_percent_of_the_mean_size": 8.5, "mean_absolute_difference_in_changes_between_members_as_percent_of_their_mean_size": 6.1}, "ωB97M(2) against ωB97M-V": {"on_each_member's_sign": {"agree": 10, "disagree": 0}, "on_each_pair's_order": {"agree": 42, "disagree": 0, "too_close_to_tell": 3}, "mean_difference": 6.0, "mean_absolute_difference_as_percent_of_the_mean_size": 2.1, "mean_absolute_difference_in_changes_between_members_as_percent_of_their_mean_size": 3.3}, "CCSD(T) against ωB97M-V": {"on_each_member's_sign": {"agree": 10, "disagree": 0}, "on_each_pair's_order": {"agree": 42, "disagree": 0, "too_close_to_tell": 3}, "mean_difference": 8.74, "mean_absolute_difference_as_percent_of_the_mean_size": 3.1, "mean_absolute_difference_in_changes_between_members_as_percent_of_their_mean_size": 5.9}}}]}